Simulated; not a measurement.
{"formula": "ZrRh2Au", "space_group": "P4/mmm", "property": "relaxed structure and formation energy", "method": {"name": "r²SCAN", "program": "our DFT code", "known_error": "On alloys and other crystals with few anions or none in our tests, it missed measured formation enthalpies by 0.05 eV per atom and volumes by 1.5% on average. Its competing phases and elements may have used one too. Put on one zero, their energies agreed within 0.13 meV per atom in nine of ten, but about one magnetic run in fifty ended in another state."}, "notes": ["A learned potential took the relaxation's first steps, and DFT finished it. No distortion of lower symmetry was looked for, except any that an order of spins or orbitals brings, so the crystal may be unstable against one.", "The values with spin–orbit coupling rest on a further run, with no atom moved and the spins started along c. All the others leave it out. In our tests on six compounds, our DFT code and VASP differed by 0.01 eV per atom on average in the coupling's effect on the formation energy.", "The hull is built from a list of measured and predicted phases of these elements, in the same method. Most of those were relaxed by a learned potential and then loosely by DFT, which in a few left the potential's cell as it was.", "In our tests the cohesive energies of 22 transition metals missed by 0.4 eV per atom on average, and a compound carries its elements' errors in proportion.", "The states at the Fermi level are averaged over about 0.1 eV.", "The formation energy is relative to ω-Zr (lower in r²SCAN than its usual form), fcc Rh and fcc Au.", "Our list of phases has no other structure of this formula, so none was compared."], "caution": "Some of these results are doubtful; see the notes after them.", "structure": {"cell": {"a": 4.094, "c": 3.814}, "sites": [["Zr", "1a", 0, 0, 0], ["Rh", "2e", 0, 0.5, 0.5], ["Au", "1c", 0.5, 0.5, 0]], "relaxed_in": "r²SCAN", "before_relaxation": {"source": "a calculated one from the Alexandria database", "space_group": "P4/mmm", "cell": {"a": 4.132, "c": 3.849}, "sites": [["Zr", "1a", 0, 0, 0], ["Rh", "2e", 0, 0.5, 0.5], ["Au", "1c", 0.5, 0.5, 0]]}}, "values": {"formation_energy_eV_per_atom": -0.722, "energy_above_hull_meV_per_atom": 0, "cohesive_energy_eV_per_atom": 5.72, "band_gap_eV": 0.0, "states_at_fermi_level_per_eV_per_atom": 0.72, "unenhanced_sommerfeld_coefficient_mJ_per_K2_per_mol_of_atoms": 1.69, "density_g_per_cm3": 12.83, "volume_Å3_per_atom": 15.98, "magnetic_order": "ferromagnetic", "kind_of_order_is_decided_in_this_method": false, "net_moment_μB_per_formula_unit": 0.36, "formation_energy_with_spin_orbit_eV_per_atom": -0.741, "band_gap_with_spin_orbit_eV": 0.0, "states_at_fermi_level_with_spin_orbit_per_eV_per_atom": 0.75, "dimensions_of_bonding": 3, "is_polar": false, "nearest_neighbours_Å": {"Rh–Au": 2.8, "Zr–Rh": 2.8}, "neighbours": {"Zr": "8 Rh at 2.80 Å and 4 Au at 2.89 Å [cuboctahedron]", "Rh": "4 Zr at 2.80 Å, 4 Au at 2.80 Å and 4 Rh at 2.89 Å [cuboctahedron]", "Au": "8 Rh at 2.80 Å and 4 Zr at 2.89 Å [cuboctahedron]"}, "shortest_distances_of_other_pairs_Å": {"Zr–Zr": 3.81, "Au–Au": 3.81}, "lowest_mixture_of_other_formulas": [{"formula": "ZrRh3", "space_group": "Pm-3m", "share_of_atoms": 0.5, "formation_energy_eV_per_atom": -0.74, "structure_is_from": "the Materials Project"}, {"formula": "ZrRhAu2", "space_group": "P4/nmm", "share_of_atoms": 0.5, "formation_energy_eV_per_atom": -0.633, "structure_is_by_analogy": true}], "energy_above_that_mixture_meV_per_atom": -36}, "notes_on_the_results": {"notes": ["The relaxed crystal is itself among the listed phases, one from Alexandria.", "The magnetic order is undecided, since the lowest states are too close to rank with confidence. DFT often gives a metal weak moments that the real one lacks, so this one's may not be real."]}, "run_times": {"relaxation_and_ground_state": ["The learned potential PET-MAD, first guess at the structure, which DFT may not use (4 atoms): 14 s on 4 vCPUs (AMD EPYC).", "Our DFT code, r²SCAN single point, 22 runs: from 5 s (4 atoms, 576 k-points, light settings) to 40 s (8 atoms, 294 k-points, spin-polarised, light settings) on 4 vCPUs (AMD EPYC), summing to 6.4 min.", "Our DFT code, r²SCAN relaxation (4 atoms, 588 k-points, 5 steps): 13 s on 4 vCPUs (AMD EPYC).", "Our DFT code, r²SCAN relaxation, 4 runs (4 atoms, 3,072 k-points): from 11 s (4 steps) to 25 s (spin-polarised, 5 steps) on 16 vCPUs, summing to 67 s.", "Our DFT code, r²SCAN single point with band energies (4 atoms, 3,072 k-points, bands at 307 k-points, spin-polarised): 14 s on 16 vCPUs (AMD EPYC).", "Our DFT code, r²SCAN single point with density of states (4 atoms, 2,304 k-points, spin-polarised): 31 s on 4 vCPUs (AMD EPYC).", "Our DFT code, r²SCAN+SOC single point with density of states (4 atoms, 2,304 k-points): 83 s on 16 vCPUs (AMD EPYC).", "Together these used 73 vCPU-minutes."]}}